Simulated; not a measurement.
{"series": "Loss of OH from MF3(OH) as a radical, in the gas", "what_changes": "the central atom, M", "about": "These values are gathered from the members' own records, and the series may have further members that aren't given here. A pair of members is compared in the methods that have both. The methods disagree on it if two put it in opposite orders, each by more than any stated margin, and it's otherwise too close to tell if one is within that margin. Signs are counted likewise. A percentage is null where the mean size is within the margin. Agreement between methods doesn't show that they're right.", "quantities": [{"quantity": "the reaction's enthalpy at 298 K, in kJ/mol", "methods_and_checks": [{"for": ["TiF3(OH)", "ZrF3(OH)", "HfF3(OH)"], "about": "Single points, in Gaussian bases, on PBE0-D3(BJ) structures, with shared vibrational and spin–orbit terms. CCSD(T) is in a triple-zeta basis, with MP2's correction to quadruple zeta. A member may never have been made. The check that follows covers only the members that are marked as within it. On 30 measured transition metals' bond enthalpies (nearly all to F, Cl or methyl, and none of them to Zr or Hf), ωB97M-V is off by a mean of 18 kJ/mol (4.8%), and passes the marks that were set beforehand."}, {"for": ["SiF3(OH)", "GeF3(OH)", "SnF3(OH)"], "about": "Single points, in Gaussian bases, on PBE0-D3(BJ) structures, with shared vibrational and spin–orbit terms. CCSD(T) is in a triple-zeta basis, with MP2's correction to quadruple zeta. A member may never have been made. The check that follows covers only the members that are marked as within it. On 36 measured main-group bond enthalpies (nearly all to H, halogens or alkyls, and none of them to Ga or In), ωB97M-V is off by a mean of 10 kJ/mol (3.1%), and passes the marks that were set beforehand."}], "members": [{"member": "TiF3(OH)", "ωB97M-V": 431.7, "PBE0-D3(BJ)": 433.9, "r²SCAN-D4": 463.9, "ωB97M(2)": 445.6, "CCSD(T)": 446.0}, {"member": "ZrF3(OH)", "ωB97M-V": 538.8, "PBE0-D3(BJ)": 524.6, "r²SCAN-D4": 526.7, "ωB97M(2)": 538.8, "CCSD(T)": 540.1}, {"member": "HfF3(OH)", "ωB97M-V": 555.3, "PBE0-D3(BJ)": 537.9, "r²SCAN-D4": 541.6, "ωB97M(2)": 554.2, "CCSD(T)": 563.0}, {"member": "SiF3(OH)", "ωB97M-V": 581.4, "PBE0-D3(BJ)": 555.8, "r²SCAN-D4": 555.9, "ωB97M(2)": 578.3, "CCSD(T)": 583.2}, {"member": "GeF3(OH)", "ωB97M-V": 424.9, "PBE0-D3(BJ)": 416.6, "r²SCAN-D4": 413.9, "ωB97M(2)": 436.9, "CCSD(T)": 444.9}, {"member": "SnF3(OH)", "ωB97M-V": 354.8, "PBE0-D3(BJ)": 343.1, "r²SCAN-D4": 341.5, "ωB97M(2)": 363.4, "CCSD(T)": 365.7}], "agreement": {"margin": 4.0, "all methods": {"on_each_member's_sign": {"agree": 6, "disagree": 0}, "on_each_pair's_order": {"agree": 14, "disagree": 0, "too_close_to_tell": 1}}, "PBE0-D3(BJ) against ωB97M-V": {"on_each_member's_sign": {"agree": 6, "disagree": 0}, "on_each_pair's_order": {"agree": 15, "disagree": 0}, "mean_difference": -12.5, "mean_absolute_difference_as_percent_of_the_mean_size": 2.8, "mean_absolute_difference_in_changes_between_members_as_percent_of_their_mean_size": 10.3}, "r²SCAN-D4 against ωB97M-V": {"on_each_member's_sign": {"agree": 6, "disagree": 0}, "on_each_pair's_order": {"agree": 15, "disagree": 0}, "mean_difference": -7.23, "mean_absolute_difference_as_percent_of_the_mean_size": 3.7, "mean_absolute_difference_in_changes_between_members_as_percent_of_their_mean_size": 18.3}, "ωB97M(2) against ωB97M-V": {"on_each_member's_sign": {"agree": 6, "disagree": 0}, "on_each_pair's_order": {"agree": 15, "disagree": 0}, "mean_difference": 5.05, "mean_absolute_difference_as_percent_of_the_mean_size": 1.3, "mean_absolute_difference_in_changes_between_members_as_percent_of_their_mean_size": 8.1}, "CCSD(T) against ωB97M-V": {"on_each_member's_sign": {"agree": 6, "disagree": 0}, "on_each_pair's_order": {"agree": 14, "disagree": 0, "too_close_to_tell": 1}, "mean_difference": 9.33, "mean_absolute_difference_as_percent_of_the_mean_size": 1.9, "mean_absolute_difference_in_changes_between_members_as_percent_of_their_mean_size": 8.2}}}, {"quantity": "the length of the bond that breaks, in Å", "methods_and_checks": ["Relaxed in PBE0-D3(BJ), in the DFT code. On 33 measured gas-phase bond lengths, PBE0-D3(BJ) is off by a mean of 0.009 Å (0.5%), and passes the marks that were set beforehand."], "members": [{"member": "TiF3(OH)", "PBE0-D3(BJ)": 1.766}, {"member": "ZrF3(OH)", "PBE0-D3(BJ)": 1.897}, {"member": "HfF3(OH)", "PBE0-D3(BJ)": 1.889}, {"member": "SiF3(OH)", "PBE0-D3(BJ)": 1.604}, {"member": "GeF3(OH)", "PBE0-D3(BJ)": 1.723}, {"member": "SnF3(OH)", "PBE0-D3(BJ)": 1.922}]}]}